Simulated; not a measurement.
{"formula": "Ca2N2Se", "space_group": "P-1", "property": "Bader charges", "method": {"name": "r²SCAN, with Bader's analysis of the density", "program": "our DFT code", "known_error": "In our tests on over 100 crystals, our DFT code's and VASP's mean charges of an element differed by 0.01 e in the median, and by about 0.3 e at most, in perchlorates, where our DFT code's match a calculation with all the electrons."}, "notes": ["A Bader charge is not an oxidation state: in a salt it's usually smaller, and in an alloy it also counts how the atoms share the space.", "Our own script averages the atoms' charges, and gives any maximum of the density on a bond between two like atoms of a non-metal or metalloid to those atoms.", "The remaining notes are on the crystal's structure and ground state.", "Where the moments lie on non-metals, the gap in r²SCAN can be far narrower than a hybrid functional's.", "r²SCAN can choose the wrong magnetic order, or give one to a crystal that really has none."], "values": {"mean_charges_e": {"Ca": 1.51, "N": -0.77, "Se": -1.48}, "mean_basin_volumes_Å3": {"Ca": 13.1, "N": 15.1, "Se": 36.4}}, "structure": {"cell": {"a": 4.012, "b": 6.845, "c": 7.146, "alpha": 78.82, "beta": 88.46, "gamma": 74.44}, "sites": [["Ca", "2i", 0.0577, 0.2789, 0.3682], ["Ca", "2i", 0.3272, 0.7374, 0.1178], ["N", "2i", 0.136, 0.4557, 0.9638], ["N", "2i", 0.4039, 0.5042, 0.4296], ["Se", "2i", 0.2886, 0.0021, 0.7418]], "relaxed_in": "r²SCAN", "starting_structure": "a calculated one from the Alexandria database"}, "ground_state": {"method": "r²SCAN", "program": "our DFT code", "energy_above_hull_meV_per_atom": 45, "magnetic_order": "antiferromagnetic"}, "notes_on_the_results": {"notes": ["The remaining notes are on the crystal's structure and ground state.", "The crystal's relaxation began in space group C2/c with 10 atoms in the primitive cell, and didn't keep that symmetry."]}, "run_times": {"this_property": ["Our DFT code, r²SCAN single point with Bader charges (20 atoms, 120 k-points, spin-polarised): 41 s on 16 vCPUs (AMD EPYC)."]}}